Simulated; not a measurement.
{"formula": "CuSiO3·H2O", "space_group": "R-3", "property": "relaxed structure and ground state", "method": {"name": "revPBE", "program": "dft", "in_general": "The crystal is relaxed with density functional theory in a plane-wave PAW code, using revPBE, a GGA functional, with spin. DFT starts from a learned potential's guess (PET-MAD or PET-OMat) where that lies near the starting structure, and from the starting structure too where the guess goes far. A few collinear magnetic orders are tried wherever a moment survives, and the relaxation keeps the starting symmetry unless such an order lowers it. All this is at 0 K, for perfectly ordered crystals, without zero-point energy, spin–orbit coupling, a Hubbard U or long-range dispersion forces."}, "structure": {"cell": {"a": 14.902, "c": 7.932}, "sites": [["Cu", "18f", 0.0064, 0.407, 0.4371], ["H", "18f", 0.0273, 0.1483, 0.9578], ["H", "18f", 0.0572, 0.891, 0.1919], ["Si", "18f", 0.0416, 0.8245, 0.5413], ["O", "18f", 0.0181, 0.7195, 0.4362], ["O", "18f", 0.0436, 0.867, 0.0748], ["O", "18f", 0.0644, 0.5593, 0.3809], ["O", "18f", 0.0711, 0.1804, 0.42]], "relaxed_in": "revPBE", "starting_structure": "a measured one from the Crystallography Open Database", "before_relaxation": {"space_group": "R-3", "cell": {"a": 14.566, "c": 7.778}, "sites": [["Cu", "18f", 0.0039, 0.4065, 0.437], ["H", "18f", 0.04, 0.146, 0.941], ["H", "18f", 0.053, 0.891, 0.18], ["Si", "18f", 0.0418, 0.8244, 0.5413], ["O", "18f", 0.0188, 0.7193, 0.4359], ["O", "18f", 0.0398, 0.8578, 0.0785], ["O", "18f", 0.0656, 0.5588, 0.3806], ["O", "18f", 0.0715, 0.1809, 0.4173]]}}, "values": {"volume_Å3_per_atom": 10.59, "density_g_per_cm3": 3.09, "formation_energy_eV_per_atom": -1.401, "band_gap_eV": 0.97, "least_direct_gap_eV": 0.97, "magnetic_order": "antiferromagnetic", "net_spin_moment_μB_per_formula_unit": 0.0, "largest_atomic_spin_moment_μB": 0.6}, "measured": ["Measured at an unlisted temperature: a = 14.566 Å and c = 7.778 Å (Ribbe et al., American Mineralogist 62, 807, 1977; COD 9000576). The relaxed volume is 6.7% larger. In the measured cell, the relaxed fractional coordinates put every atom but H within 0.12 Å of its measured place, and every H within 0.25 Å. A measured place of H is often rough, above all where it was found with X-rays, which hardly see H and put it too near the atom that it is bonded to."], "notes_on_the_results": {"notes": ["Relaxed CuSiO₃·H₂O: space group R-3, 48 atoms in the primitive cell, 10.59 Å³ per atom, 3.09 g/cm³", "Neighbours: Cu has 5 O (4 at 1.98 to 2.03 and 1 at 2.65 Å) [1 more O at 2.80 Å]. H1 has 1 O at 1.00 Å, and faces 1 O at 1.69 Å (O–H···O 162°). H2 has 1 O at 0.98 Å, and faces 1 O at 1.94 Å (O–H···O 166°). Si has 4 O (1 at 1.64, 1 at 1.65 and 2 at 1.67 Å) [SiO₄ tetrahedron, angles 106 to 112°]. O1 and O3 have 1 Si at 1.64 to 1.65 Å and 2 Cu at 1.98 to 2.03 Å. O2 has 2 H at 0.98 and 1.00 Å (109° apart) and 1 Cu at 2.65 Å. O4 has 2 Si at 1.67 Å (131° apart). The shortest Cu–Cu distance is 3.04 Å, Si–Si 3.05 Å and Cu–Si 3.16 Å.", "DFT ends in this structure both from the starting structure and from a learned potential's guess.", "Formation energy: −1.401 eV per atom, from fcc Cu (space group Fm-3m), H₂ molecules, Si (space group Fd-3m) and O₂ molecules.", "Magnetism: antiferromagnetic, with no net moment. Spins are opposed in all of the Cu–Cu pairs at 3.04 Å and in all at 3.21 Å. The spins form (001) layers 1.0 to 1.6 Å apart, two up and two down. The moments within atomic spheres, whose radii are about 0.4 of each atom's shortest bond and so grow with it, are Cu ±0.60 μB.", "This is the lowest state found from 13 collinear starts. On the structure relaxed from parallel spins, rougher runs with fewer k-points give the states these energies in meV per Cu, by the share of Cu–Cu pairs that are opposed: this order (all at 3.02 Å and all at 3.21 Å), −28; all at 3.02 Å and 2/3 at 3.21 Å, −22; none at 3.02 Å and all at 3.21 Å, −19.9; 2/3 at 3.02 Å and 2/3 at 3.21 Å, −18.6; parallel, 0. With each relaxed and with the full k-points, this state lies 30 meV per Cu below parallel spins. The list leaves out further states, from −15.9 up.", "Band gap (revPBE): 0.97 eV, direct. That is in the zone of the magnetic cell, which is twice as large as the crystal's primitive cell and folds its bands."]}, "run_times": {"this_calculation": ["The learned potential PET-MAD, first guess at the structure, which DFT may not use (48 atoms): 19 s on 4 vCPUs (Intel Xeon).", "revPBE single point, 17 runs (spin-polarised): from 7 s (48 atoms, 32 k-points, light settings) to 30 s (48 atoms, 128 k-points) on 16 vCPUs, summing to 5.3 min.", "revPBE single point (48 atoms, 28 k-points, light settings): 14 s on 4 vCPUs (AMD EPYC).", "revPBE relaxation, 5 runs (spin-polarised): from 14 s (48 atoms, 80 k-points, 2 steps) to 35 s (96 atoms, 3×3×3 k-mesh, 8 steps) on 16 vCPUs, summing to 2.3 min.", "revPBE single point with band energies, 2 runs (96 atoms, 54 k-points, spin-polarised): 33 s (bands at 6 k-points) and 84 s (bands at 26 k-points) on 16 vCPUs.", "Together these used 2.6 vCPU-hours."]}}